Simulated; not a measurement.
{"formula": "TiVMoO6", "space_group": "P4_2nm", "property": "effective masses", "method": {"name": "r²SCAN+U without spin–orbit coupling or phonons, as the bare bands' conductivity masses, averaged over each edge's carriers at 300 K", "program": "The DFT code and BoltzTraP2 26.3.1", "known_error": "We have no test on magnets, whose masses depend strongly on the functional and the U."}, "notes": ["A carrier's mass is the harmonic mean over directions.", "The distance to the next band is the least at one k-point, among the states within 0.1 eV of the edge.", "The moments are held in their order, which a real crystal may have lost at 300 K. Another order, even of nearly the same energy, can halve or double a heavy mass.", "These masses can depend strongly on the U, and with the same U two codes differed by a quarter in one of our tests. Real carriers in such a crystal may hop as small polarons, which are left out.", "Coordinates of k are in the reciprocal axes of the conventional cell.", "The remaining notes are on the crystal's structure and ground state.", "The gap in r²SCAN+U may be too narrow, but a U on Mo or W can also open a gap in a crystal that is really a metal.", "r²SCAN+U can choose the wrong magnetic order, or give one to a crystal that really has none."], "caution": "Some of these results are doubtful; see the notes after them.", "structure": {"cell": {"a": 4.593, "c": 9.11}, "sites": [["Ti", "2a", 0, 0, 0], ["V", "2a", 0, 0, 0.3391], ["Mo", "2a", 0, 0, 0.6692], ["O", "4c", 0.1965, 0.1965, 0.8437], ["O", "4c", 0.2014, 0.2014, 0.5073], ["O", "4c", 0.2053, 0.2053, 0.1731]], "relaxed_in": "r²SCAN+U (U = 1.4 eV on Ti, 1 eV on V and 2.7 eV on Mo)", "starting_structure": "a calculated one from the Alexandria database"}, "values": {"electron_mass_mₑ": 2.7, "electron_masses_by_direction_mₑ": {"in the ab plane": 1.9, "along c": 26}, "electron_density_of_states_mass_mₑ": 5.2, "effective_density_of_conduction_states_at_300_K_per_cm3": 3e+20, "conduction_bottom_at": "Z", "distance_to_the_next_conduction_band_of_its_spin_eV": 0.08, "hole_mass_mₑ": 2.3, "hole_masses_by_direction_mₑ": {"in the ab plane": 1.6, "along c": 14}, "hole_density_of_states_mass_mₑ": 4.7, "effective_density_of_valence_states_at_300_K_per_cm3": 2.5e+20, "valence_top_at": "near k = (0.17, 0.17, 0)", "distance_to_the_next_valence_band_of_its_spin_eV": 0.36}, "ground_state": {"method": "r²SCAN+U", "program": "dft", "energy_above_hull_meV_per_atom": 29, "magnetic_order": "antiferromagnetic"}, "notes_on_the_results": {"notes": ["The valence band comes within 0.02 eV of its top at a point near k = (0.17, 0.17, 0) too.", "HSE06 puts the conduction bottom near k = (0.24, 0.24, 0), so the electrons' masses may differ from these.", "HSE06 puts the valence top at Z, so the holes' masses may differ from these.", "The gap of these bands, 0.64 eV, is well under HSE06's, 1.67, but HSE06 can overstate the gaps of such compounds, so either may be the nearer."]}, "run_times": {"this_property": ["r²SCAN+U single point with band energies, 6 runs (18 atoms, 192 k-points, spin-polarised): from 17 s (bands at 1 k-point) to 73 s (bands at 320 k-points) on 16 vCPUs (AMD EPYC), summing to 5.0 min.", "BoltzTraP2, band interpolation and Boltzmann transport (18 atoms, 8 bands, 567 irreducible k-points): 6 s on 4 vCPUs (AMD EPYC).", "Together these used 81 vCPU-minutes."]}}